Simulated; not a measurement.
{"formula": "AmOAt", "space_group": "P4/nmm", "property": "magnetic ordering temperature, exchange couplings and magnons", "method": {"name": "r²SCAN linear response, with a classical Monte Carlo", "program": "The DFT code and UppASD 6.0.2", "known_error": "Our tests had too few crystals with such spins to give its error, but a weak ferromagnet's temperature can be over ten times too high."}, "notes": ["These values belong to the calculated collinear order, which may well not be the real one, and another order would have others.", "The spins are turned slightly, with all the electrons free to relax, and the energy is mapped on E = −Σ J e·e over pairs of unit vectors, so a positive J favours parallel spins.", "The response is on a k-mesh of 576 points, with 72 empty bands and a smearing of 0.1 eV.", "The Curie–Weiss temperature is much rougher than an ordering temperature, and can have the wrong sign where couplings compete.", "The remaining notes are on the crystal's structure and ground state.", "Nearly all the compounds of Am and At from which the hull is built are copies of like elements' compounds, so a missing competing phase is likelier than usual.", "Spin–orbit coupling, left out unless a result names it, is strong in At. In our r²SCAN tests it raised four astatides' formation energies by 0.2 eV per At atom, lowered KAtF₄'s by as much, and narrowed the astatides' gaps by up to 0.9 eV.", "A partly filled 5f shell has several states in r²SCAN, and a calculation can end in one that is up to 0.1 eV per atom above the lowest, with another gap and another ranking of the magnetic orders. In our tests, r²SCAN's volumes for metals with moments on americium ran from 4 to 15% too large. In our tests against measurement, r²SCAN bound trivalent americium too weakly, by about 0.8 eV for each Am atom, and tetravalent by 0.4. So it can make americium divalent where it really isn't.", "The ground state's moments on americium are the spins alone, without the orbital moments that spin–orbit coupling brings. In trivalent americium, the usual kind, the orbital moment cancels the spin, so americium may really have no moment.", "DFT can miss strong correlation in the 5f bands of americium, so the real states at the Fermi level may be quite different.", "Without a U, r²SCAN+rVV10 can turn an insulating oxide or halide with moments into a metal.", "r²SCAN+rVV10 can give a metal moments that are too large, or that the real one lacks, and can choose the wrong order."], "caution": "Some of these results are doubtful; see the notes after them.", "structure": {"origin_choice": 2, "cell": {"a": 4.032, "c": 9.568}, "sites": [["Am", "2c", 0.25, 0.25, 0.122], ["O", "2a", 0.75, 0.25, 0], ["At", "2c", 0.25, 0.25, 0.6695]], "relaxed_in": "r²SCAN+rVV10", "starting_structure": "a guess, made by putting other elements into another crystal's structure, with its cell estimated from like compounds, by learned potentials and a fit to DFT's volumes"}, "values": {"curie_temperature_K": null}, "ground_state": {"method": "r²SCAN+rVV10", "program": "dft", "energy_above_hull_meV_per_atom": 0, "magnetic_order": "ferromagnetic", "kind_of_order_is_decided_in_this_method": false}, "notes_on_the_results": {"notes": ["Because of the f moments of Am, none of the figures below is given as a value.", "An oxide or a halide without a gap is often a false metal, whose couplings can be far from the real crystal's.", "In this calculation it is a metal. Its spins are Am 5.99 μB, with what they induce around them. Spin–orbit coupling is left out, and the functional describes the f moments of Am badly, so what follows may be far from the truth.", "The chief couplings in meV, each with the first atom's number of such neighbours: Am–Am +5.10 (4 at 3.68 Å), +6.12 (4 at 4.03 Å), +0.37 (4 at 5.70 Å), +0.13 (8 at 6.79 Å), +0.05 (8 at 9.64 Å).", "All of one atom's couplings add up to: Am +49.5 meV. The model fades them out between 7 and 14 Å, and each sum is of the faded ones, though the chief couplings are given whole.", "In the model this order is stable against every small turn, so no spiral, canting or other order lies lower.", "In a classical Monte Carlo (UppASD) it orders at 124 K, against 191 K in mean field. In one direction its order has next to no stiffness, since its layers or chains are hardly coupled or since couplings cancel, and a lone layer or chain of such spins never quite orders. So the Monte Carlo's figure is only an estimate: the temperature at which the order spreads across the finite sample that was simulated, or across one of its layers. Whether and where the real crystal orders would depend on its anisotropy and on quantum fluctuations, which are left out. The Curie–Weiss temperature is +191 K.", "Magnons, by UppASD's linear spin-wave theory without anisotropy: their band is 24 meV wide, and the stiffness D of ħω = Dq² is 29 meV Å², the geometric mean of three principal values that run from 5.6 to 67. That is an exchange stiffness A of 0.90 pJ/m. The higher magnons would be broadened by the electrons' spin flips.", "The remaining notes are on the crystal's structure and ground state.", "The magnetic order is undecided, since the lowest states are too close to rank with confidence.", "Spin–orbit coupling takes the ground state's density of states at the Fermi level from 0.34 to 0.81 per eV per atom. So large a change may come from a sharp peak, and is then unreliable."]}, "run_times": {"this_property": ["r²SCAN single point (6 atoms, 100 k-points, spin-polarised, light settings): 17 s on 4 vCPUs (Intel Xeon).", "r²SCAN single point with exchange couplings (6 atoms, 576 k-points, spin-polarised): 7.9 min on 16 vCPUs (Intel Xeon).", "UppASD, classical Heisenberg Monte Carlo temperature scan with the model's ground state and spin waves (2 spins and 154 couplings per cell, supercells of some thousands of spins): 58 s on 16 vCPUs (AMD EPYC).", "Together these used 2.4 vCPU-hours."]}}